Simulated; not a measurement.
{"formula": "C3H9F6N3O2V2", "space_group": "P222_1", "property": "piezoelectric response", "method": {"name": "r²SCAN+U+rVV10 (U = 1 eV on V), from the Berry phases and stresses of strained cells, the Born charges and the vibrations at Γ, at 0 K", "program": "dft", "known_error": "In our tests of r²SCAN on three crystals like wurtzite, d₃₃ was 2 to 20% from the measured one, and a soft crystal's coefficients, or those whose electrons' and atoms' parts largely cancel, can be much further off; none of those tests was on a magnet."}, "notes": ["The remaining notes are on the crystal's structure and ground state.", "r²SCAN+U+rVV10 can choose the wrong magnetic order, or give one to a crystal that really has none.", "A U can give moments to a compound with one d electron that really has none, as it does the metal SrVO₃, and VO₂, whose ions really pair."], "caution": "Some of these results are doubtful; see the notes after them.", "structure": {"cell": {"a": 3.84, "b": 6.513, "c": 19.643}, "sites": [["V", "4e", 0.4289, 0.4347, 0.0821], ["C", "2c", 0, 0.1993, 0.25], ["C", "4e", 0.1011, 0.1239, 0.7216], ["O", "4e", 0.4337, 0.4825, 0.8417], ["N", "2a", 0.939, 0, 0], ["N", "4e", 0.1598, 0.0782, 0.2948], ["H", "2c", 0, 0.3645, 0.25], ["H", "4e", 0.096, 0.0424, 0.04], ["H", "4e", 0.2133, 0.2481, 0.6927], ["H", "4e", 0.2162, 0.1218, 0.5132], ["H", "4e", 0.3097, 0.1242, 0.3353], ["F", "4e", 0.0701, 0.4121, 0.4331], ["F", "4e", 0.4286, 0.144, 0.096], ["F", "4e", 0.435, 0.3219, 0.9744]], "relaxed_in": "r²SCAN+U+rVV10 (U = 1 eV on V)", "starting_structure": "a measured one from the Crystallography Open Database"}, "values": {"largest_longitudinal_e_C_per_m2": null, "largest_longitudinal_d_pC_per_N": null, "largest_shear_d_pC_per_N": null, "size_of_hydrostatic_d_pC_per_N": null, "largest_longitudinal_g_mV_m_per_N": null, "largest_thickness_coupling_k2_percent": null, "largest_shear_thickness_coupling_k2_percent": null, "largest_clamped_film_e31f_C_per_m2": null, "largest_harvesting_figure_GPa": null, "e_C_per_m2": null, "d_pC_per_N": null}, "ground_state": {"method": "r²SCAN+U+rVV10", "program": "dft", "energy_above_hull_meV_per_atom": 105, "magnetic_order": "antiferromagnetic"}, "notes_on_the_results": {"notes": ["No reliable coefficients were found. The lowest vibration at Γ has a frequency of 23i cm⁻¹, which is within its error of zero, so the calculation can't tell whether the crystal would distort. That vibration's kinetic energy is 76% C and 18% H."]}, "run_times": {"this_property": ["r²SCAN+U+rVV10 finite-difference Γ-point phonons with their ground state (100 atoms, 16 k-points, spin-polarised): 23 min on 16 vCPUs (AMD EPYC).", "r²SCAN+U+rVV10 single point with Berry-phase polarisation, 78 runs (100 atoms, 32 k-points, spin-polarised): 38 s to 4.8 min each on 16 vCPUs, summing to 2.9 h.", "HSE06 single point (100 atoms, 9 k-points, spin-polarised): 46 min on 16 vCPUs (Intel Xeon).", "HSE06 DFPT permittivity and Born charges with their ground state (100 atoms, 9 k-points, further k-points of its own for the field's response, spin-polarised): 28 min on 32 vCPUs (Intel Xeon).", "Together these used 79 vCPU-hours."]}}